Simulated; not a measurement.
{"formula": "YNi2B2C", "space_group": "I4/mmm", "property": "sound speeds, the Debye temperature, and rough estimates of the thermal conductivity", "method": {"name": "Christoffel's equation for sound, starting from the crystal as relaxed in revTPSS", "program": "VASP 6.6.1", "run_in": "revTPSS", "by_quantity": ["Debye temperature, longitudinal speed of sound, transverse speed of sound: revTPSS, from the elastic constants"], "in_general": "The elastic constants, from strained cells in the ground state's own method, give the speeds and the Debye temperature. Cahill's model gives the conductivity of a glass, and Slack's formula a rough one for the crystal, with no scattering calculated and the anharmonicity guessed from Poisson's ratio. In our test on 51 measured crystals, with r²SCAN's elastic constants, Slack's was typically off by a factor of 2.6, either way. The ground state's own program gives the stresses. Our own scripts fit the elastic constants to them, and apply the published formulas."}, "structure": {"cell": {"a": 3.51, "c": 10.343}, "sites": [["Y", "2a", 0, 0, 0], ["Ni", "4d", 0, 0.5, 0.25], ["B", "4e", 0, 0, 0.3562], ["C", "2b", 0, 0, 0.5]], "relaxed_in": "revTPSS", "starting_structure": "a calculated one from the Materials Project"}, "values": {"longitudinal_sound_speed_of_a_polycrystal_in_km/s": 6.99, "shear_sound_speed_of_a_polycrystal_in_km/s": 3.59, "Debye_mean_of_the_sound_speeds_in_km/s": 3.98, "highest_sound_speed_in_any_direction_in_km/s": 7.68, "lowest_sound_speed_in_any_direction_in_km/s": 3.26, "acoustic_impedance_of_a_polycrystal_in_MRayl": 43.7, "Debye_temperature_from_the_elastic_constants_in_K": 539, "least_lattice_thermal_conductivity_at_300_K_by_Cahill's_model_in_W/(m_K)": 1.3, "lattice_thermal_conductivity_at_300_K_by_Slack's_formula_in_W/(m_K)": null}, "notes_on_the_results": {"notes": ["Sound, from the elastic constants by VASP's revTPSS: in a polycrystal 6.99 km/s lengthwise and 3.59 in shear, from a bulk modulus of 198 GPa, a shear modulus of 80.7 GPa and a density of 6.25 g/cm³. Its acoustic impedance is 43.7 MRayl.", "The three waves' speeds in km/s are 6.91, 4.80 and 3.26 along a; 6.76, 3.26 and 3.26 along c. Over all directions they range from 3.26 to 7.68.", "Debye temperature: 539 K, from a mean speed of 3.98 km/s, which is over the single crystal's directions and weights the slowest waves most.", "Cahill's model gives 1.30 W/(m K) at 300 K for the conductivity that its lattice would have as a glass, which is roughly the least that it could have.", "In revTPSS it is a metal, whose electrons carry and scatter heat, so Slack's estimate is left out."]}, "run_times": {"this_calculation": ["The learned potential PET-OMat, finite-difference Hessian to precondition DFT's relaxation, 4 runs (6 atoms): 7 to 8 s each on 4 vCPUs (Intel Xeon), summing to 30 s.", "VASP, revTPSS relaxation in a fixed cell for the elastic constants, 4 runs (6 atoms, 19×19×19 k-mesh): from 17 min (3 steps) to 70 min (7 steps) on 32 vCPUs, summing to 2.7 h.", "Together these used 86 vCPU-hours."]}}